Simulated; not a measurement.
{"formula": "YNi4Zn", "space_group": "Cmmm", "property": "optical response and colour of a metal", "method": {"name": "r²SCAN", "program": "dft", "known_error": "In our tests on 21 metals, its reflectance near 633 nm missed the measured one by 4 percentage points in the median, but by 19 to 28 in copper, TiN and AuAl₂, and in an earlier test by 38 in VN."}, "notes": ["The spectrum is that of independent particles, without local fields or spin–orbit coupling. The free electrons' damping isn't calculated, but taken as 0.1 eV. The transitions between bands are smeared by 0.1 eV, and their lifetimes, which would smooth peaks and dips, are left out.", "A reflectance is a flat surface's at normal incidence, and the colour is that of its mirror reflection in daylight. They and ε are means over polarisations. The film is free-standing and has that mean ε, and the sunlight is AM1.5G. The sphere is far smaller than the wavelength, and a value for a range is a mean over photon energy.", "The lowest plasmon is taken as the first energy at which ε₁ rises through zero with an ε₂ under 2, or under 5 if that zero is sharp. The strongest peak of energy loss can lie far higher. Over 8 eV ε₁ often grazes zero, so the plasmon can be many eV wide, and another zero could have counted. Its energy hasn't been tested against measurement."], "structure": {"cell": {"a": 4.877, "b": 8.489, "c": 3.973}, "sites": [["Y", "2a", 0, 0, 0], ["Ni", "4f", 0.25, 0.25, 0.5], ["Ni", "4i", 0, 0.3245, 0], ["Zn", "2c", 0.5, 0, 0.5]], "relaxed_in": "r²SCAN", "starting_structure": "a guess, made by putting other elements into another crystal's structure, and relaxing or resizing it with learned potentials"}, "values": {"unscreened_plasma_energy_of_free_electrons_eV": 4.48, "least_unscreened_plasma_energy_over_polarisations_eV": 4.34, "polarisation_of_plasmon_and_onset": "none, as they are those of the mean ε", "lowest_plasmon_eV": 13.44, "interband_onset_eV": null, "reflectance_percent": {"450 nm": 57, "550 nm": 63, "633 nm": 63, "650 nm": 63}, "permittivity_at_633_nm": {"ε1": -6.7, "ε2": 21}, "interband_ε2": {"0.5 eV": 72, "0.75 eV": 62, "1 eV": 39, "1.25 eV": 31, "1.5 eV": 25, "2 eV": 21, "3 eV": 10, "5 eV": 6.2}, "plasmonic_quality_−ε1/ε2_at_633_nm": 0.31, "colour_CIELAB": {"L*": 83, "a*": -2, "b*": 5, "C*": 5}, "sunlight_absorbed_by_an_opaque_piece_percent": 35, "daylight_through_a_10_nm_film_percent": 23, "width_of_hyperbolic_range_eV": 0.0, "absorption_of_a_small_sphere_in_water_um2_per_um3": {"400 to 700 nm": 19, "700 to 1350 nm": 4.5}, "mean_interband_ε2_from_800_to_2500_nm": 44}, "ground_state": {"method": "r²SCAN", "program": "dft", "energy_above_hull_meV_per_atom": 0, "magnetic_order": "none"}, "notes_on_the_results": {"notes": ["The free electrons' plasma energy is 4.48 eV (4.4 along a, 4.3 along b and 4.7 along c). The mean ε₁ first rises through zero at 7.78 eV, but with an ε₂ of 3.0 that is too damped to count as a plasmon. With such a loss a zero counts only if its width is under a fifth of its energy, and this one's width is 7.11 eV. The lowest zero that is sharp, or has little loss, is the plasmon at 13.44 eV.", "The mean ε₂ of the transitions between bands is already over 1 at 0.3 eV, the lowest energy that is looked at, so no onset is given. A clear window, in which it stays under 1 just above the plasmon, is looked for only where the plasmon lies under 5 eV.", "At 633 nm, by axis, ε is −12 + 20i along a, 1.5 + 27i along b and −9.7 + 18i along c. Depending on the polarisation, it reflects 67% along a, 57% along b and 64% along c, a contrast of 10 points.", "The absorption of a small sphere of it in water has no strong, clear peak between 0.5 and 5 eV, but rises to 83 μm² per μm³ by 5 eV. The sphere's plasmon needs ε₁ near −3.5 and a small ε₂.", "From 6.65 eV to 8 eV, the highest that is looked at, ε₁ is negative for one polarisation and positive for another, and that is the widest of several such stretches. But to count as hyperbolic it has to be larger in size than ε₂ in both, and no such range is 0.05 eV wide. Within that stretch it comes nearest at 7.32 eV, where ε is −0.44 + 3.1i along a, −1.4 + 2.6i along b and 1.2 + 3.0i along c."]}, "run_times": {"this_property": ["r²SCAN single point with independent-particle optics (6 atoms, 768 k-points, 384-point k-mesh for the optics, 101 bands, k·p interpolation between the k-points): 82 s on 4 vCPUs (AMD EPYC)."]}}